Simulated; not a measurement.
{"formula": "SrY", "space_group": "P4/nmm", "property": "altermagnetism and spin splitting", "method": {"name": "r²SCAN", "program": "dft", "known_error": "Its classing of a given order agreed with a second analysis for all 137 antiferromagnets in our tests, so it is as sure as the calculated order and structure."}, "notes": ["The remaining notes are on the crystal's structure and ground state.", "r²SCAN can give a metal moments that are too large, or that the real one lacks, and can choose the wrong order."], "caution": "The crystal's structure or ground state is in some doubt; see the notes after the results.", "structure": {"origin_choice": 2, "cell": {"a": 4.083, "c": 10.436}, "sites": [["Sr", "2c", 0.25, 0.25, 0.1602], ["Y", "2c", 0.25, 0.25, 0.5911]], "relaxed_in": "r²SCAN", "starting_structure": "a calculated one from the Alexandria database"}, "values": {"is_altermagnet": false, "largest_spin_moment_within_a_sphere_μB": 0.13}, "ground_state": {"method": "r²SCAN", "program": "dft", "energy_above_hull_meV_per_atom": 130, "magnetic_order": "antiferromagnetic", "kind_of_order_is_decided_in_this_method": false}, "notes_on_the_results": {"notes": ["In the calculated order, spins are parallel out to 8.87 Å, and opposed in all of the Y–Y pairs at 9.01 Å and in none at 9.13 Å. The real crystal's pattern can be another.", "It isn't an altermagnet, since a translation takes one spin's atoms to the other's, which makes the two spins' bands the same at every k-point. None of the orders that were searched is one.", "The remaining notes are on the crystal's structure and ground state.", "The magnetic order is undecided, since the lowest states are too close to rank with confidence."]}}